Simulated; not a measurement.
{"formula": "LaY3Se6", "space_group": "P2_1/m", "property": "a calculation that gave no result", "of": {"calculation": "a search for hops in a learned potential", "settings": {"ion": "Se", "by": "vacancy"}}, "method": {"name": "a search for hops in a learned potential, for the crystal as relaxed in r²SCAN+rVV10", "program": "UPET 0.3.1, and the DFT code"}, "caution": "The crystal's structure or ground state is in some doubt; see the notes after the results.", "structure": {"cell": {"a": 11.585, "b": 4.147, "c": 11.878, "beta": 109.15}, "sites": [["La", "2e", 0.0496, 0.25, 0.196], ["Y", "2e", 0.1597, 0.25, 0.5868], ["Y", "2e", 0.4422, 0.25, 0.3339], ["Y", "2e", 0.6799, 0.25, 1], ["Se", "2e", 0.1195, 0.25, 0.9646], ["Se", "2e", 0.3917, 0.25, 0.5567], ["Se", "2e", 0.4813, 0.25, 0.1141], ["Se", "2e", 0.7342, 0.25, 0.7712], ["Se", "2e", 0.8024, 0.25, 0.2501], ["Se", "2e", 0.9163, 0.25, 0.5931]], "relaxed_in": "r²SCAN+rVV10", "starting_structure": "a calculated one from the Alexandria database"}, "ground_state": {"method": "r²SCAN+rVV10", "program": "dft", "energy_above_hull_meV_per_atom": 0, "magnetic_order": "none"}, "notes_on_the_results": {"notes": ["No barrier is given for Se by vacancies, since the search in the learned potential failed to reach the saddle of a hop that may decide the barrier, and a second search, in PET-OMat, gave no sound path either. So DFT had no sound path to calculate. The search ran in the learned potential PET-MAD, in a supercell of 60 atoms that repeats every 11.6 Å, with the crystal's lattice held. The vacancy and its saddles were then relaxed again in a cell of 240 atoms (18.4 Å), whose energies are given. The potential has no notion of charge. The vacancy is split, with one Se between two empty sites, Se3 and Se5, that lie 3.54 Å apart (that Se has 4 Y at 2.91 to 3.08 Å and 9 Se at 3.77 to 4.35 Å). It is 0.38 eV higher at Se5, 0.44 eV higher at Se1, 0.66 eV higher at Se4 and 0.95 eV higher at Se6. A plain vacancy at Se3 isn't stable. Energies are counted from the vacancy's lowest form. The vacancy's lowest hops are one from the split form on Se3/Se5 to Se5, of 2.41 Å in the ac plane, with its saddle at 0.73 eV; one from Se5 to Se1, of 3.62 Å, at 0.97 eV; one from the split form on Se3/Se5 to the split form on Se3/Se5, in which 4 atoms move, but not in step, by 3.55, 3.55, 1.26 and 1.26 Å, at 1.16 eV; one from the split form on Se3/Se5 to Se1, in which 2 atoms move together, by 3.98 and 1.26 Å, at 1.25 eV; one from Se1 to Se1, of 3.77 Å, at 1.31 eV. Of 40 candidate hops, 22 were followed to a saddle, and 8 of those proved to be several hops in a row. As the potential relaxes them, without DFT, the hops that it followed to a saddle cross the crystal along b at 0.97 eV, which is at best an upper limit. That figure doesn't count as a value. Halfway along, and roughly relaxed by the potential in the smaller cell, one hop whose saddle wasn't reached lies at 1.31 eV. The search broke down there, so that is no result. The search was then repeated with PET-OMat as the potential. As the potential relaxes them, without DFT, the hops that it followed to a saddle cross the crystal along b at 0.80 eV, which is at best an upper limit. That figure doesn't count as a value. Halfway along, and roughly relaxed by the potential in the smaller cell, one hop whose saddle wasn't reached lies at 1.10 eV. The search broke down there, so that is no result. Every barrier, place, length and energy here, but the perfect crystal's, comes from structures that the learned potential relaxed and DFT didn't. Fixed settings of the search for hops, unless a run says otherwise: BFGS relaxes the defect's forms to 0.015 eV/Å or for 150 steps, whichever comes first. Each hop is first relaxed halfway along, in up to 5 of the roomiest ways past the atoms in between. Only hops that may bear on a barrier, and a few more, get a band, by one of those ways. Another way gets one only if its middle lies below that band's top, so a lower way can be missed. A band starts with 5 to 9 images between its ends, and has springs of 1 eV/Å² and the improved tangent. FIRE moves it to 0.3 eV/Å or for 25 steps, and then, with its top image climbing and looser limits for the others, to 0.04 eV/Å or for 80 steps. A band that passes a resting place is split there. A top image that hasn't settled is then moved on its own, by BFGS. A hop is given up if its ends relax to other places, if over 0.12 eV/Å is left on its top image, or if an atom jumps over 2.2 Å between images. In a larger cell BFGS relaxes each form and saddle to 0.01 eV/Å or for 110 steps, with a saddle kept from moving along its unstable mode, or along its band if none is found. It counts as lost there if its fastest atom's distance to one of its 4 nearest neighbours changes by over 0.3 Å. Any band still running 120 minutes into the search is stopped, and so is any relaxation at 180 minutes. Fixed settings of the denser bands in PET-MAD: up to 12 hops that still have no saddle, and may decide the easiest path or the barrier that was asked for, get such bands from two starts, and keep the lower. Those have 7 to 35 images between their ends, whatever number the run has set, and springs of 5 eV/Å². FIRE moves them whole for up to 250 steps, and only then do their top images climb, by BFGS. They are given up 220 minutes into the search, and in this potential the search's other two limits on time are 180 minutes longer than usual. Within one search, any second potential only recalculates the energies, with no atom moved, and its figures aren't given here.", "The remaining notes are on the crystal's structure and ground state.", "At its size, the gap in r²SCAN+rVV10 is typically 20 to 40% too narrow, by our tests, and can be under half the real one."]}, "run_times": {"this_calculation": ["The learned potential PET-MAD, relaxations and nudged elastic bands for a vacancy's hops, then single points of the smaller cell in PET-OMat (59 atoms, at least 22 paths, minima and saddles relaxed again with 239 atoms): 28 min on 16 vCPUs (AMD EPYC).", "The learned potential PET-OMat, relaxations and nudged elastic bands for a vacancy's hops, then single points of the smaller cell in PET-MAD (59 atoms, at least 20 paths, minima and saddles relaxed again with 239 atoms): 9.3 min on 16 vCPUs (AMD EPYC).", "Together these used 9.9 vCPU-hours."]}}